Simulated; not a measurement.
{"property": "XPS core-level shifts at a defect", "host": "cubic BN", "formula": "BN", "space_group": "F-43m", "defect": "Be on a site of B next to C on a site of N", "symbol": "Be_B–C_N(0)", "charge": 0, "series": ["Core-level shifts of Be in cubic BN", "Core-level shifts of the host's atoms around a guest on a site of B next to C on a site of N in cubic BN"], "method": "Every value is calculated by DFT, and not measured, in the plane-wave PAW program VASP 6.6.1. The cell has 216 sites, on a lattice from r²SCAN in our DFT code, with one mean-value k-point, a cutoff of 410 eV and the PAW files B_GW, Be_GW, C and N. The start is the lowest state of this charge in an earlier search of many sites, shapes and spins, in r²SCAN and HSE06. Its relaxation is in the meta-GGA r²SCAN, as a closed shell. That state's bonds, charges and core levels are used to choose at most three atoms, within 5.5 Å of the defect. On that structure, r²SCAN, the screened hybrid HSE06 and the GGA PBEsol give each one's binding energy as the difference of two total energies (ΔSCF), without and with a whole core hole. Its electron leaves the cell, the valence electrons relax, and the atoms and the other core electrons are held. The hole has no spin, and there is no spin–orbit coupling. Such an energy holds a constant of the PAW file, so only its shift is given, from a reference in the same supercell. Our own code aligns each cell with the perfect one by its far atoms' core levels, and takes out the potential of a charged defect's images, as Kumagai and Oba's point charges (Phys. Rev. B 89, 195205) in the crystal's calculated static permittivity. Bader charges are from critic2, with the smooth valence density summed in the whole density's basins, so they can differ from all-electron ones. The warm-ups start from neutral atoms' density, which in a charged cell draws a harmless warning from VASP's mixer (BRMIX).", "definitions": "A positive shift is to a higher binding energy. It's that between two peaks of one sample, with one Fermi level, in the limit of few defects. A defect that moves the Fermi level also moves all the peaks together, which isn't counted. A charged defect's own potential is counted, with no screening by free carriers or by a nearby defect of the other sign. The initial-state part is from the Kohn–Sham core level in the ground state, and the screening part is the rest, which is negative where the electrons screen the hole better than at the reference. The final state is the one that an SCF with a closed shell reached, and there are no satellites, widths or intensities. Few atoms lie beside a dilute defect, so a shift doesn't show that its peak could be seen. A small v is a vacancy.", "lab_check": "This method missed its lab check, whose mark was a mean miss of 25%. On 36 shifts of a host's atom with one or two known bonds changed, r²SCAN's mean miss was 0.63 eV, or 56% of the measured shifts' mean size (59% in HSE06 and 52% in PBEsol). Of the 34 that were measured at 0.3 eV or more, it gave 33 the right sign and 1 almost no shift, but it gave the smaller shift of Si–H in silicon the wrong sign. All are lines of O, C, Si, Ge or As, so no metal's line was checked, and none was measured at a lone defect in a bulk crystal. They are of the same bond at a surface, at an interface or in a film, where its strain, screening and charge differ. Our shift was too large in 13 of the 14 where our defect was charged (mostly O–H), and too small in 15 of the 22 where it was neutral. On 6 shifts between two forms of a guest, mostly in heavily doped or implanted samples, r²SCAN's mean miss was 2.55 eV (89%), with every sign right. Most of that miss is from two shifts in SiO₂ between forms of opposite charge, which it made about 2.5 times too large.", "known_error": "In our tests in r²SCAN, a cell about twice as large moved 35 shifts at 16 charged defects by a mean 0.02 eV (1.5% of their mean size) and at most 0.08, and 12 shifts at 6 neutral ones by a mean 0.04 eV (6%) and at most 0.15, at a deep defect in silicon. A cutoff of 600 eV with harder PAW files for the light elements moved 20 shifts by a mean 0.01 eV (0.7%). Like atoms' core levels in the perfect cells differ by up to 0.04 eV, and mostly by under 0.01, so a shift of under 0.1 eV means little. Searching 61 defects again, with three times the random moves, found a lower state at 7 of their 183 stable charges (4%).", "notes": ["For Be 1s, r²SCAN's initial-state shifts are rough, and so are its screening parts. The whole shifts aren't affected.", "In our test on one pair of gas molecules, the frozen core of this PAW file for B made the B 1s shift 7% larger than all-electron ΔSCF's in PySCF."], "lines": [{"line": "C 1s", "atom": "C1", "which": "the defect's own C", "neighbours_in_r²SCAN": "3 B at 1.55 Å and 1 Be at 2.04 Å", "Bader_charge_in_r²SCAN_e": -1.78, "against": "the line of C_N(-1) in the same crystal", "no_value": {"r²SCAN": "With the core hole, the far atoms feel about half of the usual charge or less, by a rough test of ours. So unless a filled defect level is only polarised, the valence band may have given the defect much of an electron, leaving a hole spread over the cell, whose energy this cell can't give."}}, {"line": "Be 1s", "atom": "Be2", "which": "the defect's own Be", "neighbours_in_r²SCAN": "3 N at 1.59 Å and 1 C at 2.04 Å", "Bader_charge_in_r²SCAN_e": 1.66, "against": "the line of Be_B(-1) in the same crystal", "note": "With the hole the far atoms feel only part of the charge that they do of a hole in the perfect crystal (54% in r²SCAN and 70% in HSE06). So some charge may have fallen towards that hole, or another final state may lie close by, and this shift is less sure.", "shift_eV": {"r²SCAN": 1.54, "HSE06": 1.76}, "no_value": {"PBEsol": "With the core hole, the far atoms feel about half of the usual charge or less, by a rough test of ours. So unless a filled defect level is only polarised, the valence band may have given the defect much of an electron, leaving a hole spread over the cell, whose energy this cell can't give."}, "agreement_between_methods": "The two methods agree on the sign. They span 0.22 eV, or 13% of their mean size.", "parts_in_r²SCAN_eV": {"initial_state": 1.74, "screening": -0.2}, "alignment_and_images_included_in_r²SCAN_eV": 0.51, "reference_sites_in_r²SCAN": [{"neighbours": "4 N at 1.65 Å", "Bader_charge_e": 1.66}]}, {"line": "B 1s", "atom": "B3", "which": "the B whose bonds the defect changes most, or one of several such, which is on or near a site of its own, 1.5 Å from the nearest part of the defect", "neighbours_in_r²SCAN": "1 C at 1.55 Å and 3 N at 1.55 to 1.61 Å", "Bader_charge_in_r²SCAN_e": 2.12, "against": "the line of B in the perfect crystal", "shift_eV": {"r²SCAN": -0.84, "HSE06": -0.73, "PBEsol": -0.87}, "agreement_between_methods": "The three methods agree on the sign. They span 0.14 eV, or 17% of their mean size.", "parts_in_r²SCAN_eV": {"initial_state": -0.64, "screening": -0.2}, "alignment_and_images_included_in_r²SCAN_eV": -0.02, "reference_sites_in_r²SCAN": [{"neighbours": "4 N at 1.56 Å", "Bader_charge_e": 2.19}]}], "structure_in_r²SCAN": {"shape": "One C lies on a 4-fold site of N, with 3 B at 1.55 Å and 1 Be at 2.04 Å. One Be lies on a 4-fold site of B, with 3 N at 1.59 Å and 1 C at 2.04 Å. Those two atoms are 2.04 Å apart.", "largest_force_eV_per_Å": 0.02, "triplet_above_the_closed_shell_at_this_structure_and_k_point_eV": 1.07, "nearest_and_most_shifted_atoms": {"columns": "atom, x, y and z (Å from the defect's middle), Bader charge (e), and initial-state shift (eV; B 1s, Be 1s, C 1s and N 1s) from its own site in the perfect crystal, or for one of the defect's own atoms from its reference", "rows": ["C1 0.590 0.590 0.589 -1.78 +4.19", "Be2 -0.590 -0.590 -0.589 +1.66 +1.74", "B3 1.360 1.360 -0.509 +2.12 -0.64", "B4 -0.512 1.357 1.356 +2.12 -0.62", "B5 1.357 -0.512 1.356 +2.12 -0.62", "N6 -1.396 -1.396 0.516 -2.22 -0.70", "N7 -1.394 0.518 -1.394 -2.22 -0.66", "N8 0.518 -1.394 -1.394 -2.22 -0.66", "N9 0.458 2.266 2.265 -2.10 +0.40", "N10 2.266 0.458 2.265 -2.10 +0.40", "N11 2.268 2.268 0.456 -2.11 +0.36", "B12 -2.269 -0.442 -2.269 +2.19 +0.06", "B13 -0.442 -2.269 -2.269 +2.19 +0.06", "B14 -2.269 -2.269 -0.441 +2.19 +0.04", "B15 -0.467 -2.272 1.361 +2.20 -0.18", "B16 -2.272 -0.467 1.360 +2.20 -0.18"]}, "references": {"Be_B(-1)": "One Be lies on a 4-fold site of B, with 4 N at 1.65 Å.", "C_N(-1)": "One C lies on a 4-fold site of N, with 4 B at 1.55 Å."}, "primitive_cell_Å": ["1.8049 -1.8049 0.0000", "-1.8049 0.0000 -1.8049", "1.8049 1.8049 0.0000"], "supercell_matrix": [[-3, 0, 3], [-3, 0, -3], [-3, -6, -3]], "nearest_image_Å": 10.8}, "run_times": ["r²SCAN relaxation in VASP, with core levels and a triplet's single point, 3 runs (216 atoms): 254 to 642 s each on 16 vCPUs (AMD EPYC, Intel Xeon).", "r²SCAN relaxation of the perfect cell in VASP, with core levels (216 atoms): 154 s on 16 vCPUs (AMD EPYC).", "r²SCAN single point in VASP, and its Bader charges in critic2, 4 runs (216 atoms): 108 to 168 s each on 16 vCPUs (AMD EPYC, Intel Xeon).", "r²SCAN single points without a core hole and with each, in VASP, from a semilocal warm-up, 5 runs (216 atoms): 161 to 410 s each on 16 vCPUs (AMD EPYC).", "HSE06 single point without a core hole, in VASP, from a semilocal warm-up, 3 runs (216 atoms): 357 to 573 s each on 16 vCPUs (Intel Xeon).", "HSE06 single point with a core hole, in VASP, from a semilocal warm-up, 5 runs (216 atoms): 319 to 608 s each on 16 vCPUs (AMD EPYC, Intel Xeon).", "PBEsol single points without a core hole and with each, in VASP, from a semilocal warm-up, 4 runs (216 atoms): 101 to 180 s each on 16 vCPUs (AMD EPYC, Intel Xeon).", "PBEsol single point without a core hole, in VASP, from a semilocal warm-up (216 atoms): 150 s on 16 vCPUs (AMD EPYC)."]}